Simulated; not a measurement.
{"formula": "C6H6N2OS2", "space_group": "P2_1", "property": "band gap", "method": {"name": "HSE06, without phonons or spin–orbit coupling, but for the values that name the coupling", "program": "dft", "known_error": ""}, "notes": ["HSE06's band edges were sought on its k-mesh, at points where the ground state's bands lie at or near their edges, and where its own levels pointed to a narrower gap. So a place that symmetry doesn't fix is usually taken from those bands, and is only rough.", "Coordinates of k are in the reciprocal axes of the conventional cell."], "structure": {"cell": {"a": 9.008, "b": 4.686, "c": 10.003, "beta": 116.41}, "sites": [["C", "2a", 0.0737, 0, 0.2836], ["C", "2a", 0.1101, 0.9271, 0.4289], ["C", "2a", 0.1596, 0.8737, 0.2111], ["C", "2a", 0.2316, 0.7253, 0.5071], ["C", "2a", 0.2817, 0.6679, 0.2909], ["C", "2a", 0.3164, 0.5957, 0.4372], ["H", "2a", 0.0208, 0.6585, 0.7757], ["H", "2a", 0.0427, 0.03, 0.4824], ["H", "2a", 0.0502, 0.1238, 0.0269], ["H", "2a", 0.2049, 0.9112, 0.0277], ["H", "2a", 0.2608, 0.6709, 0.6213], ["H", "2a", 0.4111, 0.4375, 0.4958], ["O", "2a", 0.3157, 0.9185, 0.8849], ["N", "2a", 0.1185, 0.9423, 0.0652], ["N", "2a", 0.4721, 0.2363, 0.7796], ["S", "2a", 0.3322, 0.2005, 0.826], ["S", "2a", 0.3903, 0.4882, 0.207]], "relaxed_in": "r²SCAN+rVV10", "starting_structure": "a measured one from the Crystallography Open Database"}, "values": {"band_gap_eV": 2.65, "gap_type": "indirect, but nearly direct", "valence_top_at": "zone-boundary point k = (0, 0, 0.5)", "conduction_bottom_at": "zone-boundary point k = (0.5, 0, 0)", "least_direct_gap_eV": 2.67, "least_direct_gap_at": "near k = (0.31, 0, −0.59)", "band_gap_with_spin_orbit_eV": 2.65}, "ground_state": {"method": "r²SCAN+rVV10", "program": "dft", "energy_above_hull_meV_per_atom": 271, "band_gap_eV": 1.92, "magnetic_order": "none"}, "notes_on_the_results": {"notes": ["Spin–orbit coupling doesn't change the gap in r²SCAN on this structure, and so is taken not to change HSE06's.", "The remaining notes are on the crystal's structure and ground state.", "Its volume ends 6% smaller than in the measured structure from which it began. The calculation leaves out thermal and zero-point expansion."]}, "run_times": {"this_property": ["HSE06 single point with band energies (34 atoms, 45 k-points, bands at 9 k-points): 32 s on 16 vCPUs (AMD EPYC).", "r²SCAN single point (34 atoms, 32 k-points): 19 s on 4 vCPUs (Intel Xeon).", "r²SCAN single point (34 atoms, 112 k-points): 15 s on 16 vCPUs (AMD EPYC).", "r²SCAN single point with band energies, 3 runs (34 atoms, 32 k-points): from 5 s (bands at 10 k-points) to 48 s (bands at 69 k-points) on 16 vCPUs, summing to 64 s.", "r²SCAN+SOC single point with band energies (34 atoms, 32 k-points, with a search for the band edges over many further k-points): 63 s on 16 vCPUs (AMD EPYC).", "Together these used 48 vCPU-minutes.", "Of these, the runs added for a study of the band edges with spin–orbit coupling (methods run: r²SCAN, r²SCAN+SOC) used 39 vCPU-minutes.", "A calculation may also rest on runs that weren't added for it."]}}